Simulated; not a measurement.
{"material": "amorphous Al₅₂B₂₅Si₂₃ oxide", "nominal_atomic_percent": {"Al": 19.89, "B": 9.56, "O": 61.76, "Si": 8.8}, "how_its_cells_were_made": "The learned potential PET-MAD-S 1.6 cooled 6 melts of about 102 atoms (starting temperature 3900 to 4300 K) at 110 to 120 K/ps, with its pressure corrected to DFT's, to 45% of their starting temperature, and then to 300 K in a few ps. VASP, in r²SCAN+rVV10 without spin, then relaxed each glass's atoms and volume at 0 K. Springs kept the hot anions from pairing. So fast a quench leaves more disorder than a real glass has, and the composition may really crystallise or unmix.", "cell": "Number 4 of 6. One cell's values scatter about the glass's.", "atoms_in_the_cell": {"Al": 20, "B": 10, "O": 63, "Si": 9}, "structure": {"method": "A learned potential's quench, last relaxed in r²SCAN+rVV10 by our DFT code.", "cubic_cell_side_angstrom": 10.801, "positions_angstrom": {"Al": [[7.07, 8.25, 4.6], [8.16, 10.62, 9.06], [0.67, 8.13, 1.67], [6.75, 1.69, 10.15], [9.81, 9.33, 7.36], [1.8, 5.99, 7.08], [9.69, 7.77, 4.5], [2.93, 9.79, 3.02], [6.28, 9.33, 7.53], [5.22, 3.43, 3.03], [1.85, 0.12, 7.36], [4.77, 7.28, 6.61], [9.02, 1.07, 0.8], [7.02, 9.07, 0.04], [7.22, 4.17, 0.77], [2.45, 6.65, 4.1], [7.58, 1.29, 6.81], [3.18, 8.17, 8.43], [1.48, 8.81, 5.64], [2.43, 4.36, 10.74]], "B": [[1.88, 0.94, 4.6], [4.15, 0.76, 9.64], [7.82, 5.55, 9.22], [4.62, 0.71, 7.25], [0.08, 0.02, 9.39], [5.19, 1.85, 5.24], [2.91, 6.5, 1.56], [5.14, 5.7, 4.92], [9.29, 9.65, 2.92], [9.66, 8.25, 10.27]], "O": [[3.71, 0.37, 8.3], [9.1, 10.7, 2.16], [4.12, 6.62, 5.03], [2.24, 4.86, 4.15], [1.69, 6.77, 2.23], [6.45, 2.03, 5.66], [0.15, 10.57, 8.02], [1.22, 10.79, 10.09], [2.0, 4.22, 6.66], [2.08, 3.23, 1.21], [8.2, 7.16, 5.59], [5.73, 8.28, 0.81], [6.93, 4.94, 10.0], [2.21, 9.12, 7.27], [8.34, 5.08, 1.7], [4.83, 8.43, 7.98], [6.98, 9.28, 9.11], [6.29, 7.47, 3.32], [9.67, 0.27, 9.96], [7.62, 1.48, 8.61], [2.35, 0.54, 3.43], [4.19, 1.4, 6.17], [0.52, 4.61, 10.74], [1.58, 10.77, 5.59], [6.02, 8.57, 5.94], [4.6, 9.46, 2.83], [0.75, 6.09, 8.46], [8.56, 8.33, 0.26], [5.96, 5.9, 6.11], [2.73, 8.55, 10.01], [3.96, 6.94, 2.36], [8.36, 4.58, 6.44], [7.45, 6.34, 8.1], [8.45, 9.14, 3.96], [8.28, 10.26, 7.19], [0.06, 8.01, 0.08], [5.7, 3.68, 1.46], [10.68, 4.06, 5.37], [10.72, 4.18, 2.51], [3.08, 5.86, 0.42], [4.78, 2.09, 3.97], [0.08, 3.62, 8.42], [9.75, 6.29, 3.63], [9.59, 8.55, 8.9], [5.36, 4.76, 4.07], [3.34, 6.62, 7.58], [5.09, 1.69, 9.73], [2.33, 8.54, 4.11], [9.17, 5.44, 9.46], [5.86, 0.21, 7.29], [3.64, 0.12, 10.72], [10.44, 2.08, 0.94], [10.43, 8.79, 2.97], [9.0, 2.05, 6.09], [10.46, 8.72, 5.84], [8.57, 3.84, 3.97], [1.73, 1.78, 7.64], [1.44, 6.92, 5.64], [1.99, 9.43, 1.49], [2.66, 3.8, 9.13], [1.67, 2.27, 4.84], [7.39, 0.1, 0.05], [7.86, 2.51, 0.43]], "Si": [[0.48, 3.38, 1.23], [5.19, 8.05, 2.3], [9.31, 4.9, 2.94], [10.67, 5.0, 9.26], [7.6, 5.96, 6.55], [2.39, 9.89, 10.77], [1.45, 3.82, 5.06], [1.63, 3.27, 8.03], [9.15, 3.51, 5.46]]}}, "density": {"method": "The volume that VASP's r²SCAN+rVV10 gave after the learned potential's quench.", "known_error": "It was 4% from the measured density (root mean square) in 45 oxide glasses and dense films.", "g_per_cm3": 2.51}, "thermal_conductivity": {"method": "Calculated by the harmonic theory of Allen and Feldman, in r²SCAN+rVV10 without spin, by our plane-wave PAW DFT code. That relaxed the cell's atoms again at its volume, to 0.003 eV/Å, and found its force constants by perturbation theory, at 500 eV and Γ. They were interpolated to 4×4×4 wavevectors, with the long-ranged forces of the Born charges. A mode's diffusivity sums its couplings to the others by the heat flux, and we gave that sum's delta function a Gaussian's standard deviation of 1.6 meV, which is four spacings of the lower half of the modes. The modes have Bose–Einstein statistics, and the structure is frozen at every temperature. Anharmonicity, the long free paths of sound waves, any electrons' heat and a film's interfaces are left out.", "known_error": "It usually reads low, and it failed its check on films. For about 55 bulk oxide glasses at room temperature, it gave a median 0.8 of the measured value, and 0.65 to 1.1 for eight in ten. About a quarter of those were measured as diffusivities, which we multiplied by our own heat capacities. For 19 oxide and nitride films the median was 0.8 too, but that range was 0.5 to 1.6, and it predicted the changes between one laboratory's films no better than assuming none. In–Zn and In–Ga–Zn oxides read 0.45 to 0.75, and no oxide of Hf or Zr could be checked. Other temperatures are nearly unchecked, and the cold values can be much lower still, as Si₃N₄'s was at 100 K.", "at_300_k_w_per_m_k": 0.932, "along_x_y_and_z_at_300_k_w_per_m_k": [0.837, 0.872, 1.09], "by_temperature_w_per_m_k": {"100 K": 0.434, "150 K": 0.62, "200 K": 0.757, "250 K": 0.857, "300 K": 0.932, "400 K": 1.03, "500 K": 1.09, "600 K": 1.13}}, "dielectric_response": {"method": "Perturbation theory in r²SCAN+rVV10 by our DFT code, on a shifted 2×2×2 mesh, with the ions' part from the harmonic modes at Γ. One soft mode can dominate that part in a cell.", "known_error": "These weren't themselves checked against measurements. In 356 oxide cells both constants were a median 2% above those of a method in VASP, whose static constant erred by about 25% against measured oxides. That one was 1.6 to 1.8 times too high for five of nine films with much La or Zr, and only 0.4 to 0.6 of the four highest measured constants, those of Nb₂O₅, SrTa₂O₆, LaLuO₃ and a bismuth borate.", "electronic_dielectric_constant": 2.43, "static_dielectric_constant": 5.81, "mean_born_charges_e": {"Al": 2.71, "B": 2.19, "O": -1.66, "Si": 3.18}}, "run_times": ["r²SCAN+rVV10 relaxation, perturbation theory with a field and Allen–Feldman sums in our DFT code (102 atoms): 379 s on 16 vCPUs (AMD EPYC)."]}